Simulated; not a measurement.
{"material": "amorphous In₅₁Si₂₈Ga₂₁ oxide", "family": "amorphous oxide semiconductors", "design": {"base": "In", "second": "Ga", "second_percent": 21, "third": "Si", "third_percent": 28, "fourth": null, "fourth_percent": 0}, "nominal_atomic_percent": {"Ga": 7.95, "In": 19.32, "O": 62.12, "Si": 10.61}, "method": "The learned potential PET-MAD-S 1.6 cooled 6 melts of about 102 atoms (starting temperature 3500 to 3900 K) at 76 to 87 K/ps, with its pressure corrected to DFT's, to 45% of their starting temperature, and then to 300 K in a few ps. r²SCAN+rVV10 then relaxed each glass's atoms and volume at 0 K. Springs kept the hot anions from pairing. So fast a quench leaves more disorder than a real glass has, and the composition may really crystallise or unmix. VASP then calculated the cells in r²SCAN+rVV10 at one k-point, without spin. A cell counts as relaxed if no force is over 0.15 eV/Å. A learned potential proposes how the ions follow a strain or a field, and directions in which it slides are pinned. That can leave one cell's modulus a fifth too high. The moduli are Voigt's averages, an upper bound. Neighbours are counted within 1.32 times the cation's usual distance to its three nearest anions, and their means are over the cations. The mean bond length averages each kind of bond's median. The formation energy is from the elements' crystals and molecules, whose runs had their own cutoff and k-meshes, with no correction. The electrons' responses are plain r²SCAN's. The spectrum is of independent electrons on a finer mesh, with the empty bands raised by HSE06's shift. Tauc's line is fitted where α is 30,000 to 200,000 per cm, and no gap is given where it ends well below the cells' lowest transitions. The index is at 633 nm, from ε∞ in a finite field, with that spectrum's dispersion.", "check_against_measurements": {"summary": "Against measurements on dense films and bulk glasses of oxides and oxynitrides, this method's mean error, and its root-mean-square error in a change, were: density 1% low and 5% (45 cases); Young's modulus 18% low and 21% (29 cases); index 1% high and 3% (34 cases); dielectric constant κ 3% low and 37% (76 cases); Tauc gap 13% low and 23% (31 cases, and 1 with no value). Over amorphous materials of all sorts, they were 1% high and 2% for 50 bond lengths, and 1% high and 13% for 53 coordination numbers. No formation energy or thermal conductivity was compared.", "properties": {"density": {"bar": "met", "least_change_taken_as_resolved": "12%"}, "Young's modulus": {"bar": "missed, with an error in a change of 21% (23% among films), against a bar of 11% and 64% for predicting no change", "least_change_taken_as_resolved": "26%"}, "refractive index": {"bar": "missed, with an error in a change of 4.1% among films, against a bar of 3.5% and 19% for predicting no change", "least_change_taken_as_resolved": "7%"}, "dielectric constant κ": {"bar": "missed, with an error in a change of 37% (45% among films), against a bar of 15% and 90% for predicting no change", "least_change_taken_as_resolved": "57%"}, "mean bond length": {"bar": "missed, with an error in a change of 2.7% among films, against a bar of 2% and 22% for predicting no change", "least_change_taken_as_resolved": "4%"}, "mean coordination number": {"bar": "missed, with an error in a change of 13% (15% among films), against a bar of 10% and 69% for predicting no change", "least_change_taken_as_resolved": "17%"}}}, "density_g_per_cm3": {"mean": 5.291, "standard_error": 0.069, "cells": 6}, "youngs_modulus_gpa": {"mean": 101.782, "standard_error": 2.036, "cells": 6}, "refractive_index": {"mean": 1.865, "standard_error": 0.011, "cells": 4}, "static_dielectric_constant": {"mean": 10.939, "standard_error": 0.563, "cells": 4}, "tauc_gap_ev": {"mean": 3.108, "standard_error": 0.101, "cells": 4}, "mean_coordination": {"mean": 5.004, "standard_error": 0.051, "cells": 6}, "mean_bond_length_angstrom": {"mean": 1.986, "standard_error": 0.003, "cells": 6}, "formation_energy_ev_per_atom": {"mean": -2.187, "standard_error": 0.007, "cells": 6}, "reuss_lower_bound_on_youngs_modulus_gpa": 95.611, "neighbours": {"Ga": {"O": {"number": 4.551, "median_distance_angstrom": 1.891}}, "In": {"O": {"number": 5.689, "median_distance_angstrom": 2.155}}, "O": {"Ga": {"number": 0.584, "median_distance_angstrom": 1.891}, "In": {"number": 1.772, "median_distance_angstrom": 2.155}, "Si": {"number": 0.696, "median_distance_angstrom": 1.637}}, "Si": {"O": {"number": 4.092, "median_distance_angstrom": 1.637}}}, "spectrum": {"note": "Near and below the gap it includes the defect states that so fast a quench leaves.", "photon_energy_ev": [2.1, 2.6, 3.1, 3.6, 4.1, 4.6, 5.1, 5.6, 6.1], "epsilon_2": [0.0, 0.0, 0.015, 0.074, 0.325, 0.588, 0.887, 1.143, 1.31]}, "notes_on_the_results": {"remarks": ["HSE06's highest filled and lowest empty levels at Γ, which may be a defect's, lie 3.31, 3.17, 2.79, 2.90 eV apart in the cells. It puts the six levels on each side of the gap 1.16 eV further apart, on average, than r²SCAN does.", "Tauc's line is fitted to the cells' mean r²SCAN spectrum of independent electrons, raised by that much, where α is 30,000 to 200,000 cm⁻¹. α first reaches 10,000 cm⁻¹ at 3.70 eV and 100,000 cm⁻¹ at 4.95 eV.", "The cells' own indices are 1.859, 1.857, 1.847, 1.897, and those cells' mean density is 5.219 g/cm³."]}, "run_times": ["melt and quench on the learned potential PET-MAD-S 1.6 (with VASP's single points, to correct its pressure), 6 runs (100 to 103 atoms): 3,604 to 4,716 s each on 16 vCPUs (AMD EPYC).", "r²SCAN+rVV10 relaxation in VASP, 6 runs (100 to 103 atoms): 1,018 to 5,728 s each on 16 vCPUs (AMD EPYC, Intel Xeon).", "r²SCAN response to a field in VASP, 4 runs (100 to 103 atoms): 907 to 2,732 s each on 16 vCPUs (AMD EPYC, Intel Xeon).", "r²SCAN+rVV10 force constants in VASP, 4 runs (100 to 103 atoms): 1,479 to 2,170 s each on 16 vCPUs (AMD EPYC, Intel Xeon).", "r²SCAN+rVV10 elastic constants in VASP, 6 runs (100 to 103 atoms): 1,911 to 3,216 s each on 16 vCPUs (AMD EPYC, Intel Xeon).", "HSE06 levels in VASP, 4 runs (100 to 103 atoms): 174 to 481 s each on 16 vCPUs (AMD EPYC, Intel Xeon).", "r²SCAN optical spectrum in VASP, 4 runs (100 to 103 atoms): 1,034 to 2,951 s each on 16 vCPUs (AMD EPYC, Intel Xeon)."]}